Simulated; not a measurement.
{"step": "SiH2I2* → SiHI2* + H*", "covered_by": "CO*, 9 in the cell, or 7.8 a nm²", "face": "NiSi₂(111)", "about": "Part of a network of reactions for the thermal atomic layer deposition of NiSi2 on itself. The slab was cut from the crystal at rev-vdW-DF2's lattice (a = 5.437 Å), and is 10.9 Å thick, with its lowest 50% of atoms held and Si outermost. In rev-vdW-DF2 it had the lowest surface energy of 18 endings of 9 low-index faces that aren't polar, each in its smallest cell, at chemical potentials midway between those of the film's equilibria with its two neighbouring solids. In rev-vdW-DF2's tests of this slab with Cl, CO and an adatom, a finer k-mesh than the energies' moved an energy of adsorption by up to 0.02 eV (2.5%), a wider cell (where the site was the same) by 0.009 eV (1.1%), and more held layers by 0.01 eV (1.2%), where the percentages are of those energies' mean size.", "method": "Plane-wave PAW DFT in our DFT code. rev-vdW-DF2 made the structures and vibrations, from starts that learned potentials proposed, and r²SCAN+rVV10, optB88-vdW and RPBE are single points on those structures. optB88-vdW is close kin to rev-vdW-DF2, so their agreement shows little. RPBE has no dispersion, so it binds large fragments too weakly, to the slab and to each other. A star marks what is adsorbed. Energies are electronic, with no zero-point energy unless they say so. PET-MAD ran with D3 dispersion. The slab is Ni36Si72, with its lowest 54 atoms held, in a cell of 1.15 nm² by 30 Å, with a dipole correction. Its k-mesh is 2×2 shifted for structures and 3×3 shifted for energies, which are extrapolated from a Gaussian smearing of 0.2 eV. Each energy had a search for lower electronic states. rev-vdW-DF2's also tested for a magnet, and the other methods have spin only where it found one. In a bond or a structure the slab's atoms are marked (s) and the layer's (l), and z is from the slab's highest atom under the layer alone. Atoms count as bonded within 1.22 times the sum of their covalent radii plus 0.1 Å, and hollows of different stacking aren't told apart. Wavenumbers are with the slab held still, so by the reduced mass the stretch of a bond to one of its atoms is too low, by up to about half where that atom is much the lighter. The layer is held still too, so the stretch of a heavy atom's bond to one of its light atoms can be several times too low. The layer's copies are spectators, and whatever the equation names is added to them. Every structure has that same count, which stay whole on the slab but are arranged anew, and its energy is taken against the layer alone, as its own search arranged it, which needn't be the lowest way. What is added can squeeze the spectators into the rest of a small cell, which can cost more than on a wide face at this coverage. Only a metal atom that is added, bare or in a complex, may bond to spectators, and not if one of its ligands is their like. Any other bond to one counts as another species, and so as another step. Whether such a layer would form, or last at a process's temperature, isn't tested here. Each reactant and product is at its lowest found, in a cell of its own with the whole layer. But SiH2I2* was sought by landing the free molecule, so a lower form may lie behind a barrier. A path may pass through such a form, and the values still count from the given one.", "the_layer_alone_in_rev-vdW-DF2": {"copies_by_their_bonds": {"C to 1 Si": 5, "C to 1 Ni and 1 Si": 4}}, "search": "The learned potential PET-MAD began 18 scans and 40 guesses with the bonds half made, tried tops in 80 further arrangements of the spectators, and refined the lowest. DFT tried 2 of its lowest paths, and a lower one may exist. Moves between sites, of the spectators too, are taken to be faster than the step.", "known_errors": ["Against 15 barriers of small molecules on Ru, Rh, Ir and NiAl, derived from measurements (three are those of functionals that match molecular beams, one of them RPBE), the mean absolute error was 0.41 eV (46% of the mean size) in rev-vdW-DF2, 0.50 (55%) in r²SCAN+rVV10, 0.35 (39%) in optB88-vdW and 0.16 (18%) in RPBE. On average rev-vdW-DF2 put the 7 from the gas 0.56 eV (77%) too low, the 5 splittings on the surface 0.29 eV (31%) too low and the 3 recombinations 0.28 eV (22%) too high. In rev-vdW-DF2, 29 differences between them of over 0.2 eV (0.87 on average) were 58% off, and 86% had the right sign. So rev-vdW-DF2 missed our pass mark (0.2 eV and 25%, with differences under 50% off and 85% right in sign). RPBE met it. Trends between faces are barely tested. No measured case had a halogen, a precursor or a large ligand, or was on Mo or a silicide.", "That check is of clean faces. Among spectators only two values were checked, water's binding among O on Ru and CO's barrier to burning among O on Rh (with 0.44 of a layer, against the measured 0.5), and the mean absolute error was 0.18 eV (20% of the mean size) in rev-vdW-DF2, 0.33 (37%) in r²SCAN+rVV10, 0.18 (21%) in optB88-vdW and 0.27 (30%) in RPBE. These are too few for a pass.", "A lower arrangement may exist. A fragment that is no step's reactant has seldom had such a start.", "Of 161 random states and tops on covered faces, a search twice as long from another seed found one lower by over 0.1 eV for 29 (18%), by 1.12 eV at most, and only a higher one for 25. It found one for 1 of the 2 that had none.", "In 14 random cases with no spin in the narrower cells, VASP's r²SCAN+rVV10 gave the saddles' heights over their two ends within 0.008 eV of this program's on average (1.0% of their mean size), and 0.04 eV at worst."], "outcome": "The top is a saddle that was converged on DFT's forces, with a negative curvature along its mode. DFT relaxations from its two sides gave the structures before and after it. Those could stop at 0.05 eV/Å, so either may be a shelf and no true minimum.", "top_above_the_reactants_eV": {"covered": {"r²SCAN+rVV10": 1.03, "optB88-vdW": 1.08, "RPBE": 1.06}, "clean": {"r²SCAN+rVV10": 0.77, "optB88-vdW": 0.71, "RPBE": 0.76}}, "top_above_the_free_molecule_eV": {"covered": {"r²SCAN+rVV10": 0.52, "optB88-vdW": 0.43, "RPBE": 1.37, "signs": "agree"}, "clean": {"r²SCAN+rVV10": 0.23, "optB88-vdW": 0.06, "RPBE": 1.01}}, "top_above_the_products_eV": {"covered": {"rev-vdW-DF2": 1.76, "r²SCAN+rVV10": 2.04, "optB88-vdW": 1.95, "RPBE": 1.15, "range": "0.89 eV, 52% of their mean size (0.28 eV without RPBE)"}, "clean": {"r²SCAN+rVV10": 1.84, "optB88-vdW": 1.58, "RPBE": 1.54}}, "reaction_energy_eV": {"covered": {"r²SCAN+rVV10": -1.01, "optB88-vdW": -0.87, "RPBE": -0.1, "signs": "agree"}, "clean": {"rev-vdW-DF2": -0.88, "r²SCAN+rVV10": -1.07, "optB88-vdW": -0.87, "RPBE": -0.78}}, "rise_of_the_top_from_the_clean_face_eV": {"r²SCAN+rVV10": 0.29, "signs": "agree"}, "rates": {"about": "By transition-state theory, at kT/h over the highest in free energy of the top and the two sides, with no tunnelling, diffusion or count of equivalent paths. Where two fragments meet, a constant is per site, and is to be multiplied by both coverages. The adsorbate's atoms vibrate harmonically on a rigid slab, with imaginary modes and those under 50 cm⁻¹ raised to that, which understates the entropy of what is loosely bound. They leave out the layer's own vibrations and the entropy of its arrangements.", "°C": [200, 300, 400], "forward": {"rev-vdW-DF2_zero_point_change_to_the_top_eV": -0.07, "rev-vdW-DF2_prefactor_over_the_top_at_300_°C_per_s": "1.2e+12", "log10_rate_constant_per_s": {"rev-vdW-DF2": [2.4, 4.1, 5.3], "r²SCAN+rVV10": [1.9, 3.7, 5.0], "optB88-vdW": [1.3, 3.2, 4.6], "RPBE": [1.5, 3.4, 4.7], "range": [1.1, 0.9, 0.7], "range_without_RPBE": [1.1, 0.9, 0.7]}}, "backward": {"rev-vdW-DF2_zero_point_change_to_the_top_eV": -0.07, "rev-vdW-DF2_prefactor_over_the_top_at_300_°C_per_s": "5.3e+12", "log10_rate_constant_per_s": {"rev-vdW-DF2": [-5.4, -2.2, 0.1], "r²SCAN+rVV10": [-8.3, -4.6, -2.0], "optB88-vdW": [-7.4, -3.8, -1.3], "RPBE": [1.1, 3.2, 4.6], "range": [9.4, 7.8, 6.6], "range_without_RPBE": [2.9, 2.4, 2.1]}}, "from_the_gas": {"about": "Of an ideal gas that is trapped at every collision, and then either leaves or takes this step, on 15 sites a nm². It assumes a free way to where the path begins, which may be a ready hole in the layer, so the real chance may be orders of magnitude lower.", "collisions_per_site_and_s_at_10_Pa": [4800.0, 4400.0, 4000.0], "log10_chance_per_collision_if_the_way_in_is_free": {"rev-vdW-DF2": [-9.7, -8.7, -8.0], "r²SCAN+rVV10": [-10.1, -9.0, -8.2], "optB88-vdW": [-9.1, -8.2, -7.6], "RPBE": [-19.1, -16.5, -14.6], "range": [10.0, 8.3, 7.0], "range_without_RPBE": [1.0, 0.8, 0.6]}}}, "in_rev-vdW-DF2": {"apart": {"SiH2I2*": "it lies clear of the slab", "H*": "H to 1 Si", "SiHI2*": "Si to 1 Si"}, "along_the_path": {"before": {"eV_against_the_top_on_the_structures_mesh": -0.84, "parting_Si2–H4_Å": 1.49, "bonded": "it lies clear of the slab"}, "top": {"eV_against_the_top_on_the_structures_mesh": 0.0, "parting_Si2–H4_Å": 1.81, "bonded": "Si to 1 Si; H to 1 Si"}, "after": {"eV_against_the_top_on_the_structures_mesh": -0.79, "parting_Si2–H4_Å": 2.97, "bonded": "Si to 1 Si; H to 1 Si"}}, "at_the_top": {"bonds_to_the_slab_Å": {"Si2–Si(s)": [2.6], "H4–Si(s)": [1.64]}, "own_bonds_Å": {"I1–Si2": 2.5, "Si2–H3": 1.49, "Si2–H4": 1.81, "Si2–I5": 2.45}, "bader_charge_e": -0.25, "bader_charges_e": {"I1": -0.34, "Si2": 1.73, "H3": -0.59, "H4": -0.63, "I5": -0.41}, "work_function_eV": {"the_layer_alone": 5.46, "with_it": 5.17}, "wavenumbers_cm-1": "168i 21 33 44 50 83 107 267 341 428 607 640 746 1432 2162", "to_the_nearest_spectators_Å": ["H3–C(l) 2.75", "Si2–C(l) 3.23", "I1–O(l) 3.43"], "structure_Å": "I1 0.00 0.00 3.01; Si2 -0.92 -2.29 2.60; H3 -2.40 -2.12 2.47; H4 -0.74 -3.74 1.54; I5 -0.47 -3.61 4.61; Si(s) -0.17 -2.97 0.21; C(l) -4.40 -0.67 1.29; C(l) 1.64 -2.49 0.65; O(l) -2.73 1.77 1.94"}}, "notes": ["The two faces' tops are bound in unlike ways, so their difference includes a change of path.", "In RPBE the reactant lies above the free molecule at this structure, so barriers and rates from that state mean little there."], "doubts": ["Some of these results are doubtful; see the notes after them."], "notes_on_the_results": {"doubts": ["SiH2I2*, with the layer, moves an atom of the slab by about 1.12 Å, so it doesn't simply lie on the face as that was cut.", "In rev-vdW-DF2 2 of 5 starts of SiHI2* didn't stay as they were. The lowest of those became SiHI* + I*, 1.12 eV below the given state, which may be short-lived.", "The top, with the layer, moves an atom of the slab by about 0.9 Å, so it doesn't simply lie on the face as that was cut.", "The layer itself may not last. In rev-vdW-DF2 a structure of it in which two copies came within bonding distance lay 0.56 eV lower, and was set aside."]}, "run_times": ["a search for a fragment's layers with the learned potential PET-MAD (144 atoms): 4,482 s on 16 vCPUs (AMD EPYC).", "anneals by molecular dynamics, and relaxations with a learned potential, and not DFT (126 atoms): 130 s on one shared H100.", "relaxations with a learned potential, and not DFT (126 atoms): 2 s on one shared H100.", "rev-vdW-DF2 relaxation of a slab in our DFT code, 5 runs (126 atoms): 281 to 413 s each on 16 vCPUs (AMD EPYC, Intel Xeon).", "rev-vdW-DF2 single point on a slab in our DFT code, with a search for lower electronic states, 6 runs (126 to 131 atoms): 30 to 893 s each on 16 vCPUs (AMD EPYC, Intel Xeon).", "a search for a fragment's poses with the learned potential PET-MAD (113 atoms): 579 s on 16 vCPUs (AMD EPYC).", "a search for a step's saddles with the learned potential PET-MAD, 2 runs (113 to 131 atoms): 2,642 to 3,501 s each on 16 vCPUs (Intel Xeon).", "a search for a fragment's poses among spectators with the learned potential PET-MAD (131 atoms): 1,263 s on 16 vCPUs (Intel Xeon).", "rev-vdW-DF2 search for a saddle and its ends in our DFT code, with the learned potential PET-MAD choosing the steps (131 atoms): 2,056 s on 16 vCPUs (Intel Xeon).", "r²SCAN+rVV10 single point on a slab in our DFT code, with a search for lower electronic states, 3 runs (126 to 131 atoms): 183 to 656 s each on 16 vCPUs (AMD EPYC, Intel Xeon).", "optB88-vdW single point on a slab in our DFT code, with a search for lower electronic states, 3 runs (126 to 131 atoms): 122 to 225 s each on 16 vCPUs (AMD EPYC, Intel Xeon).", "RPBE single point on a slab in our DFT code, with a search for lower electronic states, 3 runs (126 to 131 atoms): 56 to 100 s each on 16 vCPUs (AMD EPYC, Intel Xeon).", "rev-vdW-DF2 force constants of an adsorbate by finite differences in our DFT code (131 atoms): 1,154 s on 16 vCPUs (Intel Xeon)."]}